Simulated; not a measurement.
{"formula": "CsK2CuO2", "space_group": "Pnnm", "property": "effective masses", "method": {"name": "r²SCAN without spin–orbit coupling or phonons, as the bare bands' conductivity masses, averaged over each edge's carriers at 300 K", "program": "The DFT code and BoltzTraP2 26.3.1", "known_error": "We have no test on bands as narrow as its holes', whose masses depend strongly on the functional, and whose real carriers often hop as small polarons, while in our tests the electrons' masses of 12 semiconductors were 8% off HSE06's."}, "notes": ["A carrier's mass is the harmonic mean over directions.", "The distance to the next band is the least at one k-point, among the states within 0.1 eV of the edge.", "Coordinates of k are in the reciprocal axes of the conventional cell.", "The remaining notes are on the crystal's structure and ground state.", "r²SCAN binds monovalent Cu in oxides too weakly against divalent Cu and the metal, by about 0.1 eV for each Cu atom in our test against measurement. So it makes Cu₂O unstable against CuO and Cu, though the real one is stable.", "r²SCAN puts Cu's and Ag's filled d levels too high, so such a compound's gap is typically 0.8 to 1.5 eV too narrow, and can close."], "caution": "The crystal's structure or ground state is in some doubt; see the notes after the results.", "values": {"electron_mass_mₑ": 0.88, "electron_masses_by_direction_mₑ": {"along b": 0.58, "along a": 1.1, "along c": 1.3}, "electron_density_of_states_mass_mₑ": 0.89, "effective_density_of_conduction_states_at_300_K_per_cm3": 2.1e+19, "conduction_bottom_at": "Γ", "distance_to_the_next_conduction_band_eV": 1.05, "hole_mass_mₑ": 12, "hole_masses_by_direction_mₑ": {"along a": 9.0, "along c": 12, "along b": 18}, "hole_density_of_states_mass_mₑ": 17, "effective_density_of_valence_states_at_300_K_per_cm3": 1.7e+21, "valence_top_at": "zone-boundary point k = (0, 0.5, 0.5)", "distance_to_the_next_valence_band_eV": 0.0}, "structure": {"cell": {"a": 5.835, "b": 10.424, "c": 4.597}, "sites": [["Cs", "2a", 0, 0, 0], ["K", "4g", 0.4362, 0.2324, 0], ["Cu", "2c", 0, 0.5, 0], ["O", "4g", 0.1975, 0.6312, 0]], "relaxed_in": "r²SCAN", "starting_structure": "a calculated one from the Alexandria database"}, "ground_state": {"method": "r²SCAN", "program": "dft", "energy_above_hull_meV_per_atom": 22, "magnetic_order": "none"}, "notes_on_the_results": {"notes": ["Two bands meet at the valence top, to within 5 meV.", "The remaining notes are on the crystal's structure and ground state.", "The crystal lies 22 meV per atom above another structure of this formula, one from our own calculations in space group Pnma."]}, "run_times": {"this_property": ["r²SCAN single point with band energies (12 atoms, 36 k-points, bands at 42 k-points): 14 s on 4 vCPUs (Intel Xeon).", "r²SCAN single point with band energies, 4 runs (12 atoms, 36 k-points): from 10 s (bands at 250 k-points) to 30 s (bands at 320 k-points) on 16 vCPUs (Intel Xeon), summing to 74 s.", "BoltzTraP2, band interpolation and Boltzmann transport (12 atoms, 6 bands, 492 irreducible k-points): 4 s on 4 vCPUs (AMD EPYC).", "Together these used 21 vCPU-minutes."]}}